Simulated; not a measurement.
{"formula": "K2PaSe3", "space_group": "C2/m", "property": "refractive index and optical absorption", "method": {"name": "r²SCAN+rVV10 by independent particles, moved to HSE06's gap, without excitons, local fields, phonons or spin–orbit coupling", "program": "dft", "known_error": "We have no test on magnets, and in our tests on 54 other crystals with direct gaps over 1.2 eV, it missed the refractive index measured below the gap by 3% on average."}, "notes": ["Spin–orbit coupling, which is left out, splits a partly filled f shell, and may change the gap and this spectrum markedly.", "The onsets share the error of HSE06's gap. We have no test on such magnets, and in our tests on four magnetic dioxides of actinides HSE06 missed the measured gap by 0.3 eV on average.", "Coordinates of k are in the reciprocal axes of the conventional cell.", "The remaining notes are on the crystal's structure and ground state.", "Few compounds of Pa have been made, so a missing competing phase is likelier than usual.", "A partly filled 5f shell has several states in r²SCAN, and a calculation can end in one that is up to 0.1 eV per atom above the lowest, with another gap and another ranking of the magnetic orders.", "r²SCAN puts the filled 5f levels of protactinium too high and the empty ones too low, so the real gap may be much wider than r²SCAN's.", "With spin–orbit coupling a gap in r²SCAN+rVV10 is usually too narrow, so it needn't be nearer the real one than the gap without.", "r²SCAN+rVV10 can choose the wrong magnetic order, or give one to a crystal that really has none."], "caution": "Some of these results are doubtful; see the notes after them.", "structure": {"cell": {"a": 7.573, "b": 13.102, "c": 7.931, "beta": 108.7}, "sites": [["K", "2a", 0, 0, 0], ["K", "2d", 0, 0.5, 0.5], ["K", "4g", 0, 0.3448, 0], ["Pa", "4h", 0, 0.1679, 0.5], ["Se", "4i", 0.2048, 0, 0.7111], ["Se", "8j", 0.2434, 0.1839, 0.2851]], "relaxed_in": "r²SCAN+rVV10", "starting_structure": "a calculated one from the Alexandria database"}, "values": {"refractive_index_at_long_wavelengths": 2.11, "electronic_permittivity": 4.44, "refractive_index_at_589_nm": 2.19, "refractive_index_at_589_nm_by_polarisation": {"perpendicular to the ab plane": 2.12, "along b": 2.22, "along a": 2.23}, "birefringence_at_long_wavelengths": 0.09, "birefringence_at_589_nm": 0.109, "abbe_number": null, "onset_of_direct_absorption_at_1_per_μm_eV": 2.58, "onset_above_band_gap_eV": 0.06, "onset_of_direct_absorption_at_10_per_μm_eV": 4.53, "direct_absorption_at_589_nm_per_μm": 0, "efficiency_of_an_ideal_solar_cell_0.5_μm_thick_by_direct_absorption_percent": 6.6}, "ground_state": {"method": "r²SCAN+rVV10", "program": "dft", "energy_above_hull_meV_per_atom": 0, "magnetic_order": "antiferromagnetic"}, "notes_on_the_results": {"notes": ["Every transition is moved up by 1.58 eV, which makes the least direct gap 2.52 eV, as in HSE06. That is also its band gap.", "The transition across r²SCAN+rVV10's least direct gap, at the zone-boundary point k = (0.5, 0.5, −0.5), is forbidden or nearly so: its Kane energy 2|p|²/m is under 0.01 eV. No transition at that point up to 3.0 eV higher has a mean Kane energy of 1 eV.", "Some polarisation reaches 1 per μm at 2.55 eV, and each has done so by 2.59 eV. But they don't all reach it at once until 2.93 eV.", "Up to 10 eV, the mean ε₂, smoothed by 0.1 eV, has 5 peaks, of which the lowest in energy and the most prominent are 0.25 at 3.0 eV, 5.8 at 5.2 eV, 5.9 at 6.8 eV and 5.5 at 8.6 eV.", "The mean index rises by 0.0915 from 656 to 486 nm, for an Abbe number of 13.0, which doesn't count, since the crystal absorbs at or near those wavelengths.", "Sunlight (AM1.5G) offers 5.9 mA/cm² above the band gap of 2.52 eV, of which a film 500 nm thick on a mirror, with no reflection at its front, absorbs 3.2. With only the radiative loss of a perfect absorber with that gap, a film's efficiency would be 6.6%. That is as uncertain as the absorption near the edge.", "The shift exceeds the gap that it corrects, so the strength of the absorption near the edge is uncertain. Where that absorption is strong, the index is uncertain too, even at long wavelengths. In a magnet one shift for all transitions is crude, and those within an ion's own shell, which colour many such crystals, are missing. With Pa, spin–orbit coupling could lower the edge by anything from almost nothing to about 1.2 eV, and no value from this spectrum is corrected for that. If p, d or f levels of Pa form a band edge, spin–orbit coupling mixes them, which can brighten a weak or forbidden transition, though not one that parity forbids, and can shrink the spread between polarisations. r²SCAN+rVV10 misplaces the f levels of Pa, so the transitions from or to them are unreliable.", "The remaining notes are on the crystal's structure and ground state.", "The ground state's moments on protactinium are the spins alone, without the orbital moments that spin–orbit coupling brings. The real moments on protactinium, and their order, may be quite different, or they may vanish."]}, "run_times": {"this_property": ["HSE06 single point with band energies, 2 runs (12 atoms, 3×3×3 k-mesh, bands at 5 k-points, spin-polarised): 5.8 to 14 min each on 16 vCPUs (Intel Xeon).", "PBEsol+U single point, 3 runs (12 atoms, 8 k-points, spin-polarised): 21 s to 2.6 min each on 4 vCPUs (Intel Xeon), summing to 4.5 min.", "PBEsol+U search for the lowest filling of the orbitals (12 atoms, 8 k-points, spin-polarised, light settings): 5.9 min on 4 vCPUs (Intel Xeon).", "r²SCAN+rVV10 single point with independent-particle optics, 2 runs (12 atoms, 96 k-points, spin-polarised): 2.1 min (1 k-point for the optics, 44 empty bands) and 14 min (90 empty bands, k·p interpolation between the k-points) on 16 vCPUs (Intel Xeon).", "Together these used 10 vCPU-hours."]}}